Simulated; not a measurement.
{"formula": "DyPaMoO6", "space_group": "P4_2nm", "property": "effective masses", "method": {"name": "r²SCAN without spin–orbit coupling or phonons, as the bare bands' conductivity masses, averaged over each edge's carriers at 300 K", "program": "Our DFT code and BoltzTraP2 26.3.1"}, "notes": ["A carrier's mass is the harmonic mean over directions.", "The distance to the next band is the least at one k-point, among the states within 0.1 eV of the edge.", "The masses are averaged over magnetic domains.", "A density-of-states mass is that of one band with both spins which would hold as many carriers.", "Real 4f levels, which are left out, can lie within the gap, and then take the place of a band edge.", "The moments are held in their order, which a real crystal may have lost at 300 K. Another order, even of nearly the same energy, can halve or double a heavy mass.", "In reality an actinide's 5f bands are much changed by spin–orbit coupling and by correlation, which are left out, so the figures for any edge that is made of them are only a rough guide.", "The remaining notes are on the crystal's structure and ground state.", "Few compounds of Pa have been made, so a missing competing phase is likelier than usual.", "Dy is calculated as trivalent, with its 4f electrons held in the core, so their moment and levels are left out. Its PAW file is pslibrary's, regenerated with an added f projector that was set by agreement with VASP.", "The ground state's values with spin–orbit coupling are our DFT code's without it, plus the changes that VASP finds in r²SCAN, since our DFT code can't add it with our PAW files that hold 4f electrons in the core.", "r²SCAN can choose the wrong magnetic order, or give one to a crystal that really has none."], "caution": "Some of these results are doubtful; see the notes after them.", "structure": {"cell": {"a": 4.958, "c": 10.17}, "sites": [["Dy", "2a", 0, 0, 0], ["Pa", "2a", 0, 0, 0.335], ["Mo", "2a", 0, 0, 0.6676], ["O", "4c", 0.1827, 0.1827, 0.5108], ["O", "4c", 0.192, 0.192, 0.8233], ["O", "4c", 0.2108, 0.2108, 0.174]], "relaxed_in": "r²SCAN", "starting_structure": "a calculated one from the Alexandria database"}, "values": {"electron_mass_mₑ": 12, "electron_masses_by_direction_mₑ": {"in the ab plane": 15, "along c": 7.9}, "electron_density_of_states_mass_mₑ": 6.3, "effective_density_of_conduction_states_at_300_K_per_cm3": 4e+20, "conduction_bottom_at": "R", "distance_to_the_next_conduction_band_of_its_spin_eV": 0.0, "distance_to_the_conduction_bottom_of_the_other_spin_eV": 0.74, "hole_mass_mₑ": 13, "hole_masses_by_direction_mₑ": {"in the ab plane": 14, "along c": 11}, "hole_density_of_states_mass_mₑ": 6.6, "effective_density_of_valence_states_at_300_K_per_cm3": 4.3e+20, "valence_top_at": "A", "distance_to_the_next_valence_band_of_its_spin_eV": 0.0, "distance_to_the_valence_top_of_the_other_spin_eV": 2.28}, "ground_state": {"method": "r²SCAN", "program": "our DFT code", "energy_above_hull_meV_per_atom": 198, "magnetic_order_without_4f_moments": "ferromagnetic", "kind_of_order_is_decided_in_this_method": false}, "notes_on_the_results": {"notes": ["The gap of these bands, 0.48 eV, is well under HSE06's, 1.78, but HSE06 can overstate the gaps of such compounds, so either may be the nearer.", "The real crystal may be a metal, without these band edges.", "The remaining notes are on the crystal's structure and ground state.", "The magnetic order is undecided, since an order that lay near or below parallel spins in rougher runs has no final run on this structure.", "A distortion to a lower symmetry strains the crystal by up to 0.6% and shifts atoms by up to 0.05 Å, which is averaged out in the structure that is given.", "The ground state's band edges weren't searched for again with spin–orbit coupling, so its gap with that may be too wide.", "Without a U, the gap in r²SCAN of a compound with moments on an open d shell can be several times too narrow."], "on_the_method": {"known_error": "We have no test on magnets or on bands as narrow as its electrons' and holes', whose masses depend strongly on the functional, and whose real carriers often hop as small polarons."}}, "run_times": {"this_property": ["Our DFT code, r²SCAN single point with band energies, 5 runs (18 atoms, 168 k-points, spin-polarised): from 52 s (bands at 66 k-points) to 2.1 min (bands at 320 k-points) on 16 vCPUs (Intel Xeon), summing to 7.3 min.", "BoltzTraP2, band interpolation and Boltzmann transport (18 atoms, 6 bands, 433 irreducible k-points): 6 s on 4 vCPUs (Intel Xeon).", "Together these used 1.9 vCPU-hours."]}}